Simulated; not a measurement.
{"formula": "Na4NpO5", "space_group": "I4/m", "property": "infrared spectrum", "method": {"name": "r²SCAN, from the harmonic vibrations at Γ and the Born charges, with those charges from Berry phases, and with the electronic permittivity in HSE06", "program": "dft", "known_error": "In our tests of r²SCAN on 200 measured infrared and Raman lines of 41 crystals, half of the frequencies were within 1.6% and nine in ten within 7%, soft ones worst, but no intensity was compared with a measurement; none of those tests was on a magnet."}, "notes": ["In our tests HSE06's electronic permittivity was 5% below the measured one in MnO, and 7 to 25% below PBEsol+U's in four oxides.", "By symmetry, the optical modes are 4Ag + 4Bg + 2Eg, seen in Raman spectra alone; 3Au + 5Eu, seen in infrared spectra alone; and 2Bu, seen in neither.", "Only a few kinds of bond are examined in naming a mode's motion, so it may also stretch others.", "The lines are at their harmonic, transverse frequencies. Stability away from Γ wasn't calculated. Intensities are areas, averaged over directions and for a mole of the formula as it's written. A relative one has the largest as 100, and is null where symmetry forbids the line. Brackets give the direction of the field that is absorbed. Only the main shares of the kinetic energy are given.", "The values leave out spin–orbit coupling.", "The remaining notes are on the crystal's structure and ground state.", "A partly filled 5f shell has several states in r²SCAN, and a calculation can end in one that is up to 0.1 eV per atom above the lowest, with another gap and another ranking of the magnetic orders.", "The ground state's moments on neptunium are the spins alone, without the orbital moments that spin–orbit coupling brings. The real moments on neptunium, and their order, may be quite different, or they may vanish.", "r²SCAN puts the filled 5f levels of neptunium too high and the empty ones too low, so the real gap may be much wider than r²SCAN's, as it was by 1.5 to 2 eV in our tests of three dioxides.", "With spin–orbit coupling a gap in r²SCAN is usually too narrow, so it needn't be nearer the real one than the gap without.", "r²SCAN can choose the wrong magnetic order, or give one to a crystal that really has none."], "caution": "Some of these results are doubtful; see the notes after them.", "values": {"infrared_active_lines": 8, "strongest_line_cm-1": 550, "its_intensity_km_per_mol": 2392, "total_intensity_km_per_mol": 5298, "highest_polar_longitudinal_frequency_cm-1": 692, "lines": [{"frequency_cm-1": 119, "symmetry": "Eu (⊥ c)", "relative_intensity": 12, "raman_active": false, "kinetic_energy": "Na 86%"}, {"frequency_cm-1": 155, "symmetry": "Ag", "relative_intensity": null, "raman_active": true, "kinetic_energy": "Na 98%"}, {"frequency_cm-1": 165, "symmetry": "Bg", "relative_intensity": null, "raman_active": true, "kinetic_energy": "Na 96%"}, {"frequency_cm-1": 194, "symmetry": "Au (∥ c)", "relative_intensity": 1, "raman_active": false, "kinetic_energy": "Na 53%, Np 39%"}, {"frequency_cm-1": 221, "symmetry": "Eg", "relative_intensity": null, "raman_active": true, "kinetic_energy": "Na 80%, O 20%"}, {"frequency_cm-1": 224, "symmetry": "Bu", "relative_intensity": null, "raman_active": false, "kinetic_energy": "Na 80%, O 20%"}, {"frequency_cm-1": 226, "symmetry": "Ag", "relative_intensity": null, "raman_active": true, "kinetic_energy": "O 66%, Na 34%"}, {"frequency_cm-1": 245, "symmetry": "Bg", "relative_intensity": null, "raman_active": true, "kinetic_energy": "Na 97%"}, {"frequency_cm-1": 259, "symmetry": "Eu (⊥ c)", "relative_intensity": 8, "raman_active": false, "kinetic_energy": "Na 82%"}, {"frequency_cm-1": 283, "symmetry": "Ag", "relative_intensity": null, "raman_active": true, "kinetic_energy": "Na 67%, O 33%"}, {"frequency_cm-1": 307, "symmetry": "Au (∥ c)", "relative_intensity": 82, "raman_active": false, "kinetic_energy": "O 87%", "motion": "stretches Np–O"}, {"frequency_cm-1": 326, "symmetry": "Eu (⊥ c)", "relative_intensity": 2, "raman_active": false, "kinetic_energy": "O 98%"}, {"frequency_cm-1": 344, "symmetry": "Eg", "relative_intensity": null, "raman_active": true, "kinetic_energy": "O 80%, Na 20%"}, {"frequency_cm-1": 353, "symmetry": "Eu (⊥ c)", "relative_intensity": 17, "raman_active": false, "kinetic_energy": "O 87%"}, {"frequency_cm-1": 355, "symmetry": "Bu", "relative_intensity": null, "raman_active": false, "kinetic_energy": "O 80%, Na 20%"}, {"frequency_cm-1": 359, "symmetry": "Au (∥ c)", "relative_intensity": 0, "raman_active": false, "kinetic_energy": "O 85%"}, {"frequency_cm-1": 380, "symmetry": "Bg", "relative_intensity": null, "raman_active": true, "kinetic_energy": "O 97%"}, {"frequency_cm-1": 447, "symmetry": "Bg", "relative_intensity": null, "raman_active": true, "kinetic_energy": "O 96%", "motion": "stretches Np–O"}, {"frequency_cm-1": 550, "symmetry": "Eu (⊥ c)", "relative_intensity": 100, "raman_active": false, "kinetic_energy": "O 87%", "motion": "stretches Np–O"}, {"frequency_cm-1": 665, "symmetry": "Ag", "relative_intensity": null, "raman_active": true, "kinetic_energy": "O 100%", "motion": "stretches Np–O"}]}, "structure": {"cell": {"a": 7.466, "c": 4.615}, "sites": [["Na", "8h", 0.1973, 0.4025, 0], ["Np", "2a", 0, 0, 0], ["O", "2b", 0, 0, 0.5], ["O", "8h", 0.0783, 0.7436, 0]], "relaxed_in": "r²SCAN", "starting_structure": "a measured one from the Crystallography Open Database"}, "ground_state": {"method": "r²SCAN", "program": "dft", "energy_above_hull_meV_per_atom": 0, "magnetic_order": "antiferromagnetic"}, "notes_on_the_results": {"notes": ["The second strongest line, at 307 cm⁻¹, is 82% as strong as the strongest, so a small error could make them change places.", "The Born charges, as means over directions and each element's atoms, are 1.06 for Na, 4.81 for Np and −1.81 for O. A line's dipole needn't follow from the mean Born charges, since their principal values run from −4.93 to −0.91 for O.", "The remaining notes are on the crystal's structure and ground state.", "The ground state's band edges weren't searched for again with spin–orbit coupling, so its gap with that may be too wide."]}, "run_times": {"this_property": ["r²SCAN finite-difference Γ-point phonons with their ground state (40 atoms, 3×3×3 k-mesh, spin-polarised): 66 min on 16 vCPUs (AMD EPYC).", "r²SCAN single point with Berry-phase polarisation, 17 runs (40 atoms, 4×4×4 k-mesh, spin-polarised): 2.5 to 6.9 min each on 16 vCPUs (AMD EPYC), summing to 94 min.", "HSE06 single point (40 atoms, 2×2×2 k-mesh, spin-polarised): 4.7 min on 16 vCPUs (AMD EPYC).", "HSE06 DFPT permittivity and Born charges with their ground state (40 atoms, 2×2×2 k-mesh, spin-polarised): 21 min on 32 vCPUs (AMD EPYC).", "Together these used 55 vCPU-hours."]}}